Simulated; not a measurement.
{"formula": "MgAl2O4", "space_group": "Cmcm", "property": "point defect", "of": {"defect": "interstitial Al"}, "method": {"name": "HSE06 supercell at one k-point, with the atoms held where r²SCAN left them after a search in PBEsol, and corrected for its size", "program": "VASP 6.6.1, with our DFT code for the band gap and the permittivities, and pydefect 0.10.1 for the correction", "known_error": "This sort of defect wasn't checked systematically, but donors' levels deeper than 0.1 eV were 0.3 eV from measured ones on average, and anion vacancies' 0.5 eV."}, "notes": ["Charges from +3 to +1 were calculated, in a supercell of 112 atoms whose images lie 10.7 Å apart. There, at one mean-value k-point, away from Γ, VASP relaxed eight defect structures with PBEsol, and then, with r²SCAN, the best at each charge that the defect held. A relaxation stops, often at its first step in the second functional, once it is predicted to gain under 4 meV more in the first or 8 meV in the second, and that gain is counted. One that runs out of steps may have up to 50 meV left. The size correction (after Kumagai and Oba) uses a static permittivity of 11.5 to 18.4 by axis.", "Only its likeliest places were calculated, so a lower one may have been missed. Only the nearest neighbours are listed, so longer bonds may be left out.", "The remaining notes are on the crystal's structure and ground state.", "The gap in r²SCAN is typically 20 to 30% too narrow, by our tests."], "caution": "Some of these results are doubtful; see the notes after them.", "values": {"host_band_gap_eV": 7.12, "stable_charges": null, "transition_levels": [{"charges": "+3/+1", "above_valence_band_eV": 4.82, "below_conduction_band_eV": 2.3}, {"charges": "+1/0", "above_valence_band_eV": null, "below_conduction_band_eV": null}]}, "structure": {"cell": {"a": 2.775, "b": 9.17, "c": 9.372}, "sites": [["Mg", "4c", 0, 0.1113, 0.25], ["Al", "8f", 0, 0.3656, 0.0731], ["O", "4a", 0, 0, 0], ["O", "4c", 0, 0.4518, 0.25], ["O", "8f", 0, 0.2699, 0.6101]], "relaxed_in": "r²SCAN", "starting_structure": "a calculated one from the Open Quantum Materials Database"}, "ground_state": {"method": "r²SCAN", "program": "our DFT code", "energy_above_hull_meV_per_atom": 97, "magnetic_order": "none"}, "notes_on_the_results": {"notes": ["VASP then ran HSE06 on three of the defect's structures and on the perfect cell, with the atoms held. Those are the states that were stable in r²SCAN or might become so, and the hybrid hasn't tested any other charge. The valence-band top is the perfect cell's highest level, moved by r²SCAN's step from its k-point to the true top, and the gap of 7.1 eV is HSE06's by our DFT code.", "The study in r²SCAN has these doubts. No charge more negative than +1 was calculated. The defect may rearrange again to take more carriers, so which of those are stable isn't known. The hybrid ran only on its structures, so a level beside a charge of 0 isn't settled here either.", "As the Fermi level rises through the gap, the defect's charge seems to go from +3 to +1, then 0. (+3/+1) lies 4.82 eV above the valence-band top and 2.30 eV below the conduction-band bottom. It takes more than one electron at once (negative U), and there the charge +2 lies 0.21 eV higher. (+1/0) is shallow: no supercell had that charge, and a hydrogen-like model with a calculated band mass of 0.38 free-electron masses binds it by roughly 0.027 eV. No negative state was found to be stable in the gap.", "Counting from the valence-band top, the study from r²SCAN's energies, in the same gap, has (+3/+1) at 5.00 eV; (+1/0) shallow, about 0.027 eV from the conduction-band bottom by a hydrogen-like model. Not all of that study's levels are settled.", "At a charge of +3, it has 4 O at 1.67 to 1.69 Å. At a charge of +1, it has 4 O at 1.75 to 1.85 Å.", "No run was made at a charge of 0, so a deeper state there isn't ruled out. No run was made at a negative charge, since the search stops where PBEsol shows no level of the defect's own for more electrons, so such a state isn't ruled out. No search was made for a distortion that traps its electron on the host's atoms, and one so light is taken to stay free.", "HSE06 often makes so wide a gap too narrow, by a few tenths of an eV or, in the widest, by over 2 eV, so levels may lie further from one edge or both than is given, and one just inside the true gap may be missed.", "The remaining notes are on the crystal's structure and ground state.", "The crystal lies 97 meV per atom above another structure of this formula, a measured one (COD 9005807) in space group Fd-3m."]}, "run_times": {"this_property": ["Our DFT code, r²SCAN single point (14 atoms, 80 k-points): 6 s on 4 vCPUs (AMD EPYC).", "Our DFT code, HSE06 single point with band energies (14 atoms, 40 k-points, bands at 3 k-points): 22 s on 16 vCPUs (AMD EPYC).", "Our DFT code, r²SCAN single point with band energies (14 atoms, 225 k-points, bands at 4 k-points): 14 s on 4 vCPUs (Intel Xeon).", "Our DFT code, r²SCAN DFPT Γ-point phonons, permittivity and Born charges with their ground state (14 atoms, 80 k-points, further k-points of its own for the field's response): 14 s on 16 vCPUs (AMD EPYC).", "pydefect, finite-size charge corrections, 14 runs: 2 to 3 s each on 4 vCPUs, summing to 32 s.", "Its runs, timed or not, include those on the perfect crystal, and the semilocal search for the defect's structures."]}}